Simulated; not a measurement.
{"material": "NbPt₂ on Ge(111)", "family": "metallic compounds on silicon and germanium", "design": {"semiconductor": "Ge", "face": "(111)", "contact": "NbPt2"}, "name": "NbPt₂ on Ge(111)", "semiconductor": "Ge", "semiconductor_face": "(111)", "contact": "NbPt2", "contact_structure": "relaxed from COD 1523673", "contact_space_group": "Immm", "spin": "none, so any magnetic order is left out", "terminating_element": null, "segregated_element": null, "method": "Periodic cells of alternating semiconductor and contact, each with two interfaces and its own orientation of the contact, which takes the strain. The learned potential PET-MAD chose each cell's endings and arrangement. Our DFT code then relaxed all but the semiconductor's middle in r²SCAN (PAW, 480 eV). A barrier joins r²SCAN's Fermi level to the bulk's HSE06 band edges through the electrostatic potential in that middle, with spin–orbit coupling in the valence edge. It and the interface energy are means of the cell's two interfaces. The interface energy is against the bulk semiconductor and the strained contact, whose strain energy is the learned potential's, at the chemical potentials given, which are in the middle of any range that is left free, and against the pure element for any added atoms. That with no reservoir has each cell at the potentials that favour it least, of those that the two crystals allow. A relaxation has settled once its forces are under 0.12 eV/Å and the next step promises under 0.03 eV, or once they are under 0.35 eV/Å and two steps have gained under 0.03 eV.", "check_against_measurements": {"summary": "This method failed its comparison with measurements on such contacts. Against published barriers of 12 compound contacts on Si and Ge, half of them sputtered nitrides and most with one reading, it was 0.30 eV off (root mean square). The difference between two contacts was 0.36 eV off, which is worse than the 0.26 eV of predicting none, and had the right sign in only 7 of 18 pairs that differ by 0.2 eV or more. Three of the nitrides, including the worst miss, had an amorphous layer at the interface, which the calculation lacks, but it fails without them too. SiGe and interface energies are unchecked. So these values are this method's, and aren't known to be a real contact's.", "properties": {}}, "known_limit": "In the comparison with measurements, six of the seven contacts on Ge whose electron barriers were calculated under 0.35 eV measure 0.49 to 0.60 eV. So a low calculated electron barrier on Ge, or a high one for holes, is probably not a real contact's.", "notes": ["every interface is clean and at 0 K; the search lets the outer 3 to 4 Å of each crystal mix, which for a reactive metal can take up most or all of the contact, as that may be only 11 Å thick", "the search is short and can miss the lowest arrangement, and the barriers have no image lowering or band bending", "the k-mesh is shifted to leave out the zone's centre, so states at a band's very edge aren't sampled; a negative barrier means that the Fermi level lies in the band, and its size is rough", "VASP supplied the band edges' small steps from the k-mesh to the true extrema, and the spin–orbit shift"], "caution": "Some of these results are doubtful; see the notes after them.", "electron_barrier_eV": 0.74, "hole_barrier_eV": -0.08, "hse06_band_gap_eV": 0.65, "interface_energy_J_per_m2": 0.6, "interface_energy_with_no_reservoir_J_per_m2": 1.43, "values_are": "means over the cells", "cells_without_a_result": 0, "barrier_standard_error_eV": 0.14, "barrier_standard_error_is": "from the 0.14 eV by which such a contact's cells usually scatter", "chemical_potentials_against_the_elements_eV": {"Ge": 0.0, "Nb": -1.16, "Pt": -0.58}, "cells": [{"contact_face": "(001)", "contact_strains_percent": [1.1, -1.0], "area_angstrom2": 111.6, "formula": "Ge119Nb30Pt80", "electron_barrier_eV": 0.74, "hole_barrier_eV": -0.08, "interface_energy_J_per_m2": 0.6, "rough_electron_barriers_at_the_semiconductors_upper_and_lower_faces_from_the_field_in_its_middle_eV": [0.83, 0.64], "depth_of_the_deepest_atom_whose_bonding_differs_from_the_bulks_angstrom": 4.1, "k_mesh": [4, 2, 1], "largest_force_eV_per_angstrom": 0.065, "relaxation_settled": true, "thickest_mixed_layer_angstrom": 2.4, "contact_atoms": 110, "contact_atoms_over_3.6_angstrom_from_the_semiconductors": 58, "structure_from_the_learned_potential": {"lattice_angstrom": [[8.027, 0.0, 0.0], [0.0, 13.902, 0.0], [-0.103, -0.473, 39.74]], "species": ["Nb", "Nb", "Nb", "Nb", "Nb", "Nb", "Nb", "Nb", "Nb", "Nb", "Pt", "Pt", "Pt", "Pt", "Pt", "Pt", "Pt", "Pt", "Pt", "Pt", "Ge", "Pt", "Pt", "Ge", "Pt", "Pt", "Ge", "Ge", "Ge", "Ge", "Ge", "Ge", "Pt", "Pt", "Pt", "Pt", "Pt", "Pt", "Pt", "Pt", "Ge", "Ge", "Ge", "Ge", "Ge", "Ge", "Ge", "Ge", "Ge", "Ge", "Ge", "Ge", "Ge", "Ge", "Ge", "Ge", "Ge", "Ge", "Ge", "Ge", "Ge", "Ge", "Ge", "Ge", "Ge", "Ge", "Ge", "Ge", "Ge", "Ge", "Ge", "Ge", "Ge", "Ge", "Ge", "Ge", "Ge", "Ge", "Ge", "Ge", "Ge", "Ge", "Ge", "Ge", "Ge", "Ge", "Ge", "Ge", "Ge", "Ge", "Ge", "Ge", "Ge", "Ge", "Ge", "Ge", "Ge", "Ge", "Ge", "Ge", "Ge", "Ge", "Ge", "Ge", "Ge", "Ge", "Ge", "Ge", "Ge", "Ge", "Ge", "Ge", "Ge", "Ge", "Ge", "Ge", "Ge", "Ge", "Ge", "Ge", "Ge", "Ge", "Ge", "Ge", "Ge", "Ge", "Ge", "Ge", "Ge", "Ge", "Ge", "Ge", "Ge", "Ge", "Ge", "Ge", "Ge", "Ge", "Ge", "Ge", "Ge", "Pt", "Ge", "Pt", "Pt", "Ge", "Ge", "Ge", "Ge", "Pt", "Pt", "Pt", "Pt", "Pt", "Ge", "Ge", "Ge", "Ge", "Ge", "Pt", "Pt", "Pt", "Pt", "Pt", "Pt", "Pt", "Pt", "Pt", "Pt", "Nb", "Nb", "Nb", "Nb", "Nb", "Nb", "Nb", "Nb", "Nb", "Nb", "Pt", "Pt", "Pt", "Pt", "Pt", "Pt", "Pt", "Pt", "Pt", "Pt", "Pt", "Pt", "Pt", "Pt", "Pt", "Pt", "Pt", "Pt", "Pt", "Pt", "Nb", "Nb", "Nb", "Nb", "Nb", "Nb", "Nb", "Nb", "Nb", "Nb", "Pt", "Pt", "Pt", "Pt", "Pt", "Pt", "Pt", "Pt", "Pt", "Pt", "Pt", "Pt", "Pt", "Pt", "Pt", "Pt", "Pt", "Pt", "Pt", "Pt"], "cartesian_positions_angstrom": [[6.013, 0.352, -15.281], [2.0, 0.354, -15.27], [6.013, 11.433, -15.249], [2.0, 11.435, -15.242], [2.0, 5.88, -15.243], [6.013, 5.889, -15.24], [6.015, 8.663, -15.246], [2.002, 8.661, -15.24], [6.012, 3.125, -15.194], [1.999, 3.12, -15.197], [0.011, 7.244, -13.923], [3.999, 7.243, -13.923], [8.009, 1.745, -13.856], [4.016, 1.744, -13.855], [8.012, 12.862, -13.839], [4.014, 12.862, -13.839], [8.01, 10.03, -13.778], [4.018, 10.03, -13.777], [4.012, 4.519, -13.771], [8.004, 4.52, -13.771], [2.001, 12.752, -12.422], [2.007, 8.422, -12.454], [6.021, 8.344, -12.432], [6.014, 12.759, -12.387], [1.997, 3.073, -12.311], [6.011, 3.145, -12.243], [6.03, 5.614, -11.902], [2.013, 5.427, -11.616], [8.009, 1.776, -11.412], [4.021, 1.777, -11.411], [4.011, 9.413, -11.324], [0.003, 9.416, -11.324], [3.985, 6.821, -11.169], [0.042, 6.824, -11.168], [3.999, 13.317, -11.027], [0.005, 13.317, -11.027], [6.018, 10.783, -10.962], [2.006, 10.813, -10.942], [0.019, 3.917, -10.317], [3.965, 3.918, -10.316], [6.018, 3.463, -8.775], [4.023, 7.078, -8.726], [0.007, 7.078, -8.725], [2.003, 3.467, -8.708], [-0.001, -0.018, -8.648], [4.016, -0.017, -8.648], [6.024, 10.531, -8.547], [2.011, 10.526, -8.534], [8.018, 4.806, -7.831], [4.03, 4.805, -7.831], [6.021, 1.17, -7.816], [2.007, 1.158, -7.81], [6.027, 8.184, -7.808], [2.014, 8.177, -7.803], [4.018, 11.64, -7.721], [0.003, 11.639, -7.721], [6.02, 8.11, -5.325], [2.007, 8.11, -5.325], [8.027, 11.585, -5.325], [6.02, 1.158, -5.325], [4.013, 11.585, -5.325], [2.007, 1.158, -5.325], [8.027, 4.634, -5.325], [4.013, 4.634, -5.325], [0.0, 9.268, -4.506], [4.013, 9.268, -4.506], [2.007, 12.744, -4.506], [0.0, 2.317, -4.506], [6.02, 12.744, -4.506], [4.013, 2.317, -4.506], [2.007, 5.793, -4.506], [6.02, 5.793, -4.506], [8.027, 9.268, -2.048], [4.013, 9.268, -2.048], [2.007, 12.744, -2.048], [8.027, 2.317, -2.048], [6.02, 12.744, -2.048], [4.013, 2.317, -2.048], [2.007, 5.793, -2.048], [6.02, 5.793, -2.048], [2.007, 10.427, -1.229], [6.02, 10.427, -1.229], [4.013, 13.902, -1.229], [2.007, 3.476, -1.229], [0.0, 13.902, -1.229], [6.02, 3.476, -1.229], [4.013, 6.951, -1.229], [0.0, 6.951, -1.229], [2.007, 10.427, 1.229], [6.02, 10.427, 1.229], [4.013, 13.902, 1.229], [2.007, 3.476, 1.229], [8.027, 13.902, 1.229], [6.02, 3.476, 1.229], [4.013, 6.951, 1.229], [8.027, 6.951, 1.229], [4.013, 11.585, 2.048], [0.0, 11.585, 2.048], [6.02, 1.158, 2.048], [4.013, 4.634, 2.048], [2.007, 1.158, 2.048], [0.0, 4.634, 2.048], [6.02, 8.11, 2.048], [2.007, 8.11, 2.048], [4.013, 11.585, 4.506], [8.027, 11.585, 4.506], [6.02, 1.158, 4.506], [4.013, 4.634, 4.506], [2.007, 1.158, 4.506], [8.027, 4.634, 4.506], [6.02, 8.11, 4.506], [2.007, 8.11, 4.506], [6.02, 12.744, 5.325], [2.007, 12.744, 5.325], [0.0, 2.317, 5.325], [6.02, 5.793, 5.325], [4.013, 2.317, 5.325], [2.007, 5.793, 5.325], [0.0, 9.268, 5.325], [4.013, 9.268, 5.325], [2.042, 5.759, 7.72], [4.071, 2.27, 7.77], [2.003, 12.784, 7.75], [6.027, 5.853, 7.788], [-0.0, 9.35, 7.805], [-0.003, 2.267, 7.85], [3.99, 9.348, 7.835], [6.013, 12.615, 7.863], [0.084, 6.999, 8.498], [2.055, 3.446, 8.54], [6.035, 3.517, 8.577], [3.963, 7.004, 8.612], [4.024, 13.852, 8.654], [8.006, 13.834, 8.687], [1.988, 10.546, 8.735], [6.005, 10.282, 8.919], [2.787, 3.942, 10.82], [5.338, 3.9, 10.91], [8.005, 7.117, 10.96], [3.377, 6.397, 10.982], [3.929, 13.091, 11.068], [1.962, 11.364, 11.11], [8.021, 13.186, 11.139], [5.962, 9.328, 11.302], [5.772, 6.359, 11.511], [3.5, 9.469, 11.831], [0.359, 9.605, 11.839], [8.02, 1.676, 12.054], [3.806, 1.494, 12.126], [1.875, 7.624, 12.521], [5.946, 13.384, 12.586], [1.904, 2.965, 12.878], [1.885, 13.787, 12.889], [5.902, 2.509, 12.949], [5.913, 11.072, 13.156], [5.885, 8.021, 13.396], [5.94, 4.947, 13.441], [1.85, 5.348, 13.492], [1.928, 11.353, 13.535], [7.954, 9.607, 14.431], [3.877, 9.613, 14.45], [3.854, 6.84, 14.559], [7.917, 6.837, 14.579], [7.927, 1.252, 14.566], [3.992, 12.432, 14.569], [7.856, 12.419, 14.571], [7.937, 4.028, 14.626], [3.893, 4.041, 14.64], [3.888, 1.26, 14.61], [1.896, 13.755, 15.972], [1.892, 8.207, 15.965], [5.909, 2.643, 16.015], [1.894, 2.606, 16.045], [5.919, 13.801, 16.012], [5.913, 10.985, 16.007], [5.902, 8.217, 16.073], [5.901, 5.444, 16.118], [1.895, 10.973, 16.108], [1.895, 5.411, 16.178], [7.916, 9.598, 17.355], [3.901, 9.6, 17.36], [7.908, 12.38, 17.378], [3.915, 12.38, 17.376], [7.922, 1.247, 17.398], [3.903, 1.247, 17.408], [7.907, 4.023, 17.414], [3.908, 4.022, 17.422], [7.922, 6.828, 17.404], [3.892, 6.828, 17.403], [5.909, 10.981, 18.85], [1.896, 10.99, 18.883], [5.912, 13.762, 18.856], [1.897, 13.762, 18.854], [5.911, 2.635, 18.874], [1.894, 2.641, 18.872], [5.909, 5.424, 18.89], [1.895, 5.42, 18.911], [5.909, 8.208, 18.872], [1.895, 8.216, 18.84], [3.907, 12.375, 20.254], [7.913, 12.374, 20.255], [3.902, 1.246, 20.267], [7.918, 1.246, 20.267], [3.907, 4.022, 20.292], [7.912, 4.023, 20.29], [3.9, 6.817, 20.266], [7.919, 6.817, 20.266], [3.903, 9.596, 20.266], [7.917, 9.596, 20.265], [5.911, 10.983, 21.669], [1.898, 10.984, 21.679], [5.91, 13.759, 21.667], [1.897, 13.76, 21.668], [5.911, 2.638, 21.674], [1.897, 2.64, 21.671], [5.91, 5.417, 21.681], [1.897, 5.416, 21.687], [5.91, 8.206, 21.659], [1.897, 8.206, 21.647], [3.902, 12.368, 23.13], [7.917, 12.368, 23.131], [3.902, 1.256, 23.114], [7.917, 1.256, 23.114], [3.904, 4.021, 23.143], [7.915, 4.021, 23.143], [3.902, 6.811, 23.082], [7.918, 6.811, 23.082], [3.903, 9.59, 23.126], [7.919, 9.59, 23.126]]}, "structure_relaxed_in_r2scan": {"lattice_angstrom": [[8.027, 0.0, 0.0], [0.0, 13.902, 0.0], [-0.106, -0.472, 39.662]], "species": ["Nb", "Nb", "Nb", "Nb", "Nb", "Nb", "Nb", "Nb", "Nb", "Nb", "Pt", "Pt", "Pt", "Pt", "Pt", "Pt", "Pt", "Pt", "Pt", "Pt", "Ge", "Pt", "Pt", "Ge", "Pt", "Pt", "Ge", "Ge", "Ge", "Ge", "Ge", "Ge", "Pt", "Pt", "Pt", "Pt", "Pt", "Pt", "Pt", "Pt", "Ge", "Ge", "Ge", "Ge", "Ge", "Ge", "Ge", "Ge", "Ge", "Ge", "Ge", "Ge", "Ge", "Ge", "Ge", "Ge", "Ge", "Ge", "Ge", "Ge", "Ge", "Ge", "Ge", "Ge", "Ge", "Ge", "Ge", "Ge", "Ge", "Ge", "Ge", "Ge", "Ge", "Ge", "Ge", "Ge", "Ge", "Ge", "Ge", "Ge", "Ge", "Ge", "Ge", "Ge", "Ge", "Ge", "Ge", "Ge", "Ge", "Ge", "Ge", "Ge", "Ge", "Ge", "Ge", "Ge", "Ge", "Ge", "Ge", "Ge", "Ge", "Ge", "Ge", "Ge", "Ge", "Ge", "Ge", "Ge", "Ge", "Ge", "Ge", "Ge", "Ge", "Ge", "Ge", "Ge", "Ge", "Ge", "Ge", "Ge", "Ge", "Ge", "Ge", "Ge", "Ge", "Ge", "Ge", "Ge", "Ge", "Ge", "Ge", "Ge", "Ge", "Ge", "Ge", "Ge", "Ge", "Ge", "Ge", "Ge", "Ge", "Pt", "Ge", "Pt", "Pt", "Ge", "Ge", "Ge", "Ge", "Pt", "Pt", "Pt", "Pt", "Pt", "Ge", "Ge", "Ge", "Ge", "Ge", "Pt", "Pt", "Pt", "Pt", "Pt", "Pt", "Pt", "Pt", "Pt", "Pt", "Nb", "Nb", "Nb", "Nb", "Nb", "Nb", "Nb", "Nb", "Nb", "Nb", "Pt", "Pt", "Pt", "Pt", "Pt", "Pt", "Pt", "Pt", "Pt", "Pt", "Pt", "Pt", "Pt", "Pt", "Pt", "Pt", "Pt", "Pt", "Pt", "Pt", "Nb", "Nb", "Nb", "Nb", "Nb", "Nb", "Nb", "Nb", "Nb", "Nb", "Pt", "Pt", "Pt", "Pt", "Pt", "Pt", "Pt", "Pt", "Pt", "Pt", "Pt", "Pt", "Pt", "Pt", "Pt", "Pt", "Pt", "Pt", "Pt", "Pt"], "cartesian_positions_angstrom": [[6.015, 0.362, -15.227], [2.003, 0.361, -15.218], [6.016, 11.437, -15.192], [2.003, 11.433, -15.181], [2.003, 5.882, -15.202], [6.015, 5.904, -15.204], [6.016, 8.67, -15.18], [2.003, 8.662, -15.169], [6.016, 3.116, -15.15], [2.003, 3.114, -15.142], [0.021, 7.215, -13.889], [3.987, 7.215, -13.89], [8.011, 1.76, -13.8], [4.02, 1.759, -13.8], [8.016, 12.887, -13.82], [4.016, 12.887, -13.82], [8.001, 10.041, -13.745], [4.034, 10.042, -13.745], [4.033, 4.512, -13.741], [7.994, 4.513, -13.74], [2.002, 12.846, -12.346], [2.005, 8.452, -12.452], [6.019, 8.35, -12.425], [6.014, 12.862, -12.311], [2.002, 3.113, -12.269], [6.016, 3.13, -12.189], [6.024, 5.591, -11.826], [2.007, 5.387, -11.357], [8.021, 1.764, -11.353], [4.013, 1.763, -11.353], [4.01, 9.415, -11.27], [0.002, 9.416, -11.269], [3.975, 6.823, -11.189], [0.042, 6.826, -11.186], [3.996, 13.302, -10.988], [0.006, 13.302, -10.99], [6.019, 10.79, -11.013], [2.008, 10.818, -10.983], [0.034, 3.909, -10.251], [3.973, 3.908, -10.251], [6.019, 3.51, -8.734], [4.021, 7.115, -8.733], [-0.005, 7.115, -8.732], [2.006, 3.509, -8.641], [-0.006, 0.012, -8.622], [4.017, 0.013, -8.621], [6.02, 10.566, -8.585], [2.008, 10.562, -8.563], [8.012, 4.864, -7.815], [4.031, 4.864, -7.815], [6.019, 1.202, -7.818], [2.005, 1.179, -7.81], [6.021, 8.221, -7.815], [2.008, 8.207, -7.81], [4.017, 11.655, -7.728], [-0.002, 11.654, -7.728], [6.02, 8.11, -5.325], [2.007, 8.11, -5.325], [8.027, 11.585, -5.325], [6.02, 1.158, -5.325], [4.013, 11.585, -5.325], [2.007, 1.158, -5.325], [8.027, 4.634, -5.325], [4.013, 4.634, -5.325], [0.0, 9.268, -4.506], [4.013, 9.268, -4.506], [2.007, 12.744, -4.506], [0.0, 2.317, -4.506], [6.02, 12.744, -4.506], [4.013, 2.317, -4.506], [2.007, 5.793, -4.506], [6.02, 5.793, -4.506], [8.027, 9.268, -2.048], [4.013, 9.268, -2.048], [2.007, 12.744, -2.048], [8.027, 2.317, -2.048], [6.02, 12.744, -2.048], [4.013, 2.317, -2.048], [2.007, 5.793, -2.048], [6.02, 5.793, -2.048], [2.007, 10.427, -1.229], [6.02, 10.427, -1.229], [4.013, 13.902, -1.229], [2.007, 3.476, -1.229], [0.0, 13.902, -1.229], [6.02, 3.476, -1.229], [4.013, 6.951, -1.229], [0.0, 6.951, -1.229], [2.007, 10.427, 1.229], [6.02, 10.427, 1.229], [4.013, 13.902, 1.229], [2.007, 3.476, 1.229], [8.027, 13.902, 1.229], [6.02, 3.476, 1.229], [4.013, 6.951, 1.229], [8.027, 6.951, 1.229], [4.013, 11.585, 2.048], [0.0, 11.585, 2.048], [6.02, 1.158, 2.048], [4.013, 4.634, 2.048], [2.007, 1.158, 2.048], [0.0, 4.634, 2.048], [6.02, 8.11, 2.048], [2.007, 8.11, 2.048], [4.013, 11.585, 4.506], [8.027, 11.585, 4.506], [6.02, 1.158, 4.506], [4.013, 4.634, 4.506], [2.007, 1.158, 4.506], [8.027, 4.634, 4.506], [6.02, 8.11, 4.506], [2.007, 8.11, 4.506], [6.02, 12.744, 5.325], [2.007, 12.744, 5.325], [0.0, 2.317, 5.325], [6.02, 5.793, 5.325], [4.013, 2.317, 5.325], [2.007, 5.793, 5.325], [0.0, 9.268, 5.325], [4.013, 9.268, 5.325], [2.023, 5.734, 7.716], [4.071, 2.284, 7.779], [2.006, 12.777, 7.754], [6.022, 5.851, 7.778], [0.016, 9.355, 7.806], [-0.0, 2.269, 7.848], [3.973, 9.339, 7.844], [6.014, 12.589, 7.854], [0.074, 6.994, 8.475], [2.047, 3.432, 8.558], [6.047, 3.533, 8.579], [3.952, 6.975, 8.564], [4.04, 13.859, 8.612], [7.994, 13.838, 8.648], [1.992, 10.551, 8.758], [6.01, 10.254, 8.902], [2.802, 3.921, 10.832], [5.374, 3.902, 10.933], [7.944, 7.209, 10.912], [3.393, 6.366, 10.927], [3.917, 13.125, 11.014], [1.975, 11.388, 11.134], [8.017, 13.211, 11.093], [5.967, 9.317, 11.273], [5.765, 6.373, 11.554], [3.497, 9.461, 11.861], [0.373, 9.626, 11.894], [8.023, 1.684, 12.033], [3.826, 1.486, 12.13], [1.864, 7.559, 12.429], [5.939, 13.386, 12.547], [1.918, 2.909, 12.908], [1.888, 13.749, 12.832], [5.921, 2.459, 12.971], [5.907, 11.071, 13.134], [5.874, 8.084, 13.443], [5.959, 4.891, 13.415], [1.829, 5.319, 13.441], [1.934, 11.287, 13.568], [7.952, 9.61, 14.442], [3.875, 9.63, 14.487], [3.793, 6.863, 14.545], [7.952, 6.853, 14.571], [7.954, 1.26, 14.577], [4.022, 12.434, 14.561], [7.829, 12.416, 14.56], [7.955, 4.033, 14.642], [3.89, 4.07, 14.644], [3.878, 1.274, 14.616], [1.903, 13.767, 15.97], [1.894, 8.224, 15.99], [5.911, 2.639, 16.023], [1.904, 2.602, 16.046], [5.917, 13.821, 16.008], [5.912, 11.018, 16.016], [5.906, 8.216, 16.088], [5.906, 5.45, 16.081], [1.891, 11.004, 16.128], [1.899, 5.428, 16.154], [7.915, 9.597, 17.344], [3.902, 9.602, 17.352], [7.908, 12.378, 17.386], [3.914, 12.378, 17.385], [7.92, 1.259, 17.377], [3.908, 1.258, 17.391], [7.911, 4.048, 17.417], [3.91, 4.044, 17.423], [7.921, 6.843, 17.405], [3.899, 6.841, 17.396], [5.908, 10.988, 18.849], [1.896, 10.988, 18.886], [5.914, 13.763, 18.839], [1.897, 13.759, 18.836], [5.915, 2.632, 18.85], [1.895, 2.635, 18.846], [5.91, 5.426, 18.853], [1.896, 5.424, 18.878], [5.909, 8.216, 18.866], [1.897, 8.217, 18.827], [3.905, 12.377, 20.236], [7.916, 12.377, 20.236], [3.899, 1.25, 20.244], [7.923, 1.252, 20.243], [3.907, 4.024, 20.269], [7.915, 4.026, 20.27], [3.903, 6.82, 20.236], [7.917, 6.821, 20.238], [3.903, 9.598, 20.259], [7.916, 9.596, 20.254], [5.911, 10.98, 21.666], [1.896, 10.975, 21.681], [5.91, 13.768, 21.648], [1.897, 13.764, 21.653], [5.911, 2.636, 21.64], [1.897, 2.643, 21.637], [5.911, 5.418, 21.653], [1.898, 5.418, 21.66], [5.91, 8.212, 21.639], [1.896, 8.208, 21.621], [3.905, 12.376, 23.103], [7.915, 12.375, 23.103], [3.901, 1.258, 23.094], [7.92, 1.257, 23.094], [3.905, 4.029, 23.099], [7.915, 4.028, 23.1], [3.902, 6.809, 23.052], [7.918, 6.809, 23.053], [3.9, 9.59, 23.104], [7.92, 9.59, 23.104]]}}], "notes_on_the_results": {"notes": ["at hole barriers under 0.02 eV the Fermi level is inside r²SCAN's own valence band, whose holes may hold the barrier up", "in its cell the two crystals have mixed, so the interface isn't abrupt: the barrier there is that of the mixed layer found, and not of the contact's own crystal and face, and the interface energy includes the heat of that reaction, as far as this thin cell and short search let it go", "the search could add or remove atoms at the chemical potentials given, as if from a reservoir, and the interface energy includes what that gained; had the two crystals been their only source, with pure elements left over, the same cells would give 1.43 J/m², or less if those elements reacted in turn"]}, "run_times": ["structure search with the learned potential PET-MAD, 8 runs (104 to 229 atoms): 497 to 1,238 s each on 16 vCPUs (AMD EPYC).", "r²SCAN relaxation in our DFT code (229 atoms): 293 s on 60 vCPUs (AMD EPYC).", "r²SCAN single point in our DFT code (229 atoms): 1,194 s on 60 vCPUs (Intel Xeon)."]}